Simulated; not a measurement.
{"formula": "Fe3CuAl4", "space_group": "P4/mmm", "property": "Bader charges", "method": {"name": "r²SCAN, with Bader's analysis of the density", "program": "our DFT code", "known_error": "In our tests on over 100 crystals, our DFT code's and VASP's mean charges of an element differed by 0.01 e in the median, and by about 0.3 e at most, in perchlorates, where our DFT code's match a calculation with all the electrons."}, "notes": ["Sites are numbered by element in the order of the structure's list, and are given only where an element's atoms differ by 0.05 e or more.", "A Bader charge is not an oxidation state: in a salt it's usually smaller, and in an alloy it also counts how the atoms share the space.", "Our own script averages the atoms' charges, and gives any maximum of the density on a bond between two like atoms of a non-metal or metalloid to those atoms.", "Electrons between the atoms, as in an electride, count as an atom's unless the density has a maximum there.", "The remaining notes are on the crystal's structure and ground state.", "r²SCAN puts the magnetic metals Cr, Fe and Co too low in energy beside many of their compounds, so one that has been made can seem unstable, most of all where that element is among its competing phases.", "r²SCAN can give a metal moments that are too large, or that the real one lacks, and can choose the wrong order."], "caution": "The crystal's structure or ground state is in some doubt; see the notes after the results.", "values": {"mean_charges_e": {"Fe": -1.7, "Cu": -1.3, "Al": 1.6}, "charges_of_unlike_sites_e": {"Fe1": -1.45, "Fe2": -1.82, "Al1": 1.66, "Al2": 1.53}, "mean_basin_volumes_Å3": {"Fe": 18.1, "Cu": 17.3, "Al": 6.9}}, "structure": {"cell": {"a": 2.983, "c": 11.169}, "sites": [["Fe", "1a", 0, 0, 0], ["Fe", "2g", 0, 0, 0.2447], ["Cu", "1b", 0, 0, 0.5], ["Al", "2h", 0.5, 0.5, 0.125], ["Al", "2h", 0.5, 0.5, 0.3672]], "relaxed_in": "r²SCAN", "starting_structure": "a calculated one from the Alexandria database"}, "ground_state": {"method": "r²SCAN", "program": "our DFT code", "energy_above_hull_meV_per_atom": 44, "magnetic_order": "antiferromagnetic"}, "notes_on_the_results": {"notes": ["The remaining notes are on the crystal's structure and ground state.", "Another structure of this formula, one from Alexandria in space group P4/mmm too, with much the same sites but 2% larger in volume, lies 16 meV per atom below the crystal."]}, "run_times": {"this_property": ["Our DFT code, r²SCAN single point with Bader charges (16 atoms, 432 k-points, spin-polarised): 46 s on 16 vCPUs (AMD EPYC)."]}}